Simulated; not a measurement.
{"formula": "Cs2SbCl7", "space_group": "Fm-3m", "property": "relaxed structure and formation energy", "method": {"name": "r²SCAN+rVV10", "program": "dft"}, "notes": ["A learned potential took the relaxation's first steps, and DFT finished it. No distortion of lower symmetry was looked for, except any that an order of spins or orbitals brings, so the crystal may be unstable against one.", "The values with spin–orbit coupling rest on a further run, with no atom moved. All the others leave it out.", "The hull is built from a list of measured and predicted phases of these elements, in the same method. Most of those were relaxed by a learned potential and then loosely by DFT, which in a few left the potential's cell as it was.", "A label such as Cl1 counts that element's sites, in the structure's order.", "The formation energy is relative to bcc Cs, rhombohedral Sb and Cl₂ molecules.", "Our list of phases has no other structure of this formula, so none was compared."], "caution": "Some of these results are doubtful; see the notes after them.", "values": {"formation_energy_eV_per_atom": -1.508, "energy_above_hull_meV_per_atom": 76, "cohesive_energy_eV_per_atom": 2.86, "band_gap_eV": 0.88, "gap_is_direct": false, "least_direct_gap_eV": 1.28, "density_g_per_cm3": 3.31, "volume_Å3_per_atom": 31.94, "magnetic_order": "none", "formation_energy_with_spin_orbit_eV_per_atom": -1.504, "band_gap_with_spin_orbit_eV": 0.85, "least_direct_gap_with_spin_orbit_eV": 1.29, "dimensions_of_bonding": 3, "is_polar": false, "nearest_neighbours_Å": {"Sb–Cl": 2.43, "Cl–Cl": 2.99, "Cs–Cl": 3.85}, "neighbours": {"Cs": "12 Cl at 3.85 Å [CsCl₁₂ cuboctahedron]", "Sb": "6 Cl at 2.43 Å [SbCl₆ octahedron]", "Cl1": "6 Cl at 2.99 Å", "Cl2": "1 Sb at 2.43 Å and 4 Cs at 3.85 Å"}, "lowest_mixture_of_other_formulas": [{"formula": "CsSbCl6", "space_group": "C2/c", "share_of_atoms": 0.8, "formation_energy_eV_per_atom": -1.395, "structure_is_from": "the Materials Project"}, {"formula": "CsCl", "space_group": "Pm-3m", "share_of_atoms": 0.2, "formation_energy_eV_per_atom": -2.341, "structure_is_from": "the Materials Project"}], "energy_above_that_mixture_meV_per_atom": 76}, "structure": {"cell": {"a": 10.851}, "sites": [["Cs", "8c", 0.25, 0.25, 0.25], ["Sb", "4a", 0, 0, 0], ["Cl", "4b", 0.5, 0.5, 0.5], ["Cl", "24e", 0.2241, 0, 0]], "relaxed_in": "r²SCAN+rVV10", "before_relaxation": {"source": "a calculated one from the Alexandria database", "space_group": "Fm-3m", "cell": {"a": 11.157}, "sites": [["Cs", "8c", 0.25, 0.25, 0.25], ["Sb", "4a", 0, 0, 0], ["Cl", "4b", 0.5, 0.5, 0.5], ["Cl", "24e", 0.2213, 0, 0]]}}, "notes_on_the_results": {"notes": ["The relaxed crystal is itself among the listed phases, one from Alexandria.", "No moments survive from a start with parallel spins.", "The band gap is indirect, from L to Γ. The least direct gap lies at X.", "At its size, the gap in r²SCAN+rVV10 is typically 20 to 40% too narrow, by our tests, and can be under half the real one."], "on_the_method": {"known_error": "On compounds with a large volume per atom in our tests, it missed measured formation enthalpies by 0.06 eV per atom and volumes by 1.7% on average. Its competing phases and elements may have used any of our builds. Put on one zero, their energies agreed within 0.13 meV per atom in nine of ten, but about one magnetic run in fifty ended in another state."}}, "run_times": {"relaxation_and_ground_state": ["The learned potential PET-MAD, first guess at the structure, which DFT may not use (10 atoms): 13 s on 4 vCPUs (Intel Xeon).", "r²SCAN+rVV10 single point, 2 runs (10 atoms): 5 s (4×4×4 k-mesh) and 8 s (3×3×3 k-mesh, spin-polarised) on 4 vCPUs (Intel Xeon).", "r²SCAN+rVV10 relaxation (10 atoms, 4×4×4 k-mesh, 6 steps): 13 s on 4 vCPUs (Intel Xeon).", "r²SCAN+rVV10 relaxation (10 atoms, 5×5×5 k-mesh, 2 steps): 6 s on 16 vCPUs (Intel Xeon).", "r²SCAN+rVV10 single point with band energies, 2 runs (10 atoms, 4×4×4 k-mesh): 6 s (bands at 15 k-points) and 25 s (bands at 33 k-points) on 4 vCPUs (Intel Xeon).", "r²SCAN+rVV10+SOC single point with band energies (10 atoms, 4×4×4 k-mesh, bands at 8 k-points): 8 s on 16 vCPUs (Intel Xeon).", "Together these used 8.4 vCPU-minutes."]}}